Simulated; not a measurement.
{"formula": "C15H12Ag2N4O6S", "space_group": "P-1", "property": "relaxed structure and formation energy", "method": {"name": "r²SCAN+rVV10", "program": "dft", "known_error": "On molecular and organic crystals with hydrogen in our tests, none with a Hubbard U, it put 14 formation energies 0.1 eV per atom below their measured enthalpies, and made volumes 5% too small, on average. Its competing phases and elements may have used any of our builds. Put on one zero, their energies agreed within 0.13 meV per atom in nine of ten, but about one magnetic run in fifty ended in another state."}, "notes": ["The hull is built from a list of measured and predicted phases of these elements, in the same method. Most of those were relaxed by a learned potential and then loosely by DFT, which in a few left the potential's cell as it was.", "In our tests the cohesive energies of 22 transition metals missed by 0.4 eV per atom on average, and a compound carries its elements' errors in proportion.", "The formation energy leaves out zero-point energy, which matters with so much hydrogen.", "An organic compound can lie far above the hull and still keep, since its bonds change only over high barriers.", "The groups are judged by their atoms' distances, and leave out bonds to metals.", "A label such as Ag1 counts that element's sites, in the structure's order.", "The formation energy is relative to fcc Ag, graphite, O₂ molecules, N₂ molecules, H₂ molecules and orthorhombic S₈.", "Our list of phases has no other structure of this formula, so none was compared.", "r²SCAN+rVV10 puts Cu's and Ag's filled d levels too high, so such a compound's gap is typically 0.6 to 1.1 eV too narrow, and can close."], "values": {"formation_energy_eV_per_atom": -0.077, "energy_above_hull_meV_per_atom": 445, "cohesive_energy_eV_per_atom": 4.81, "band_gap_eV": 2.33, "gap_is_direct": false, "least_direct_gap_eV": 2.35, "density_g_per_cm3": 2.34, "volume_Å3_per_atom": 10.51, "magnetic_order": "none", "covalent_groups_of_non_metals_per_formula_unit": {"C15H12N2S": 1, "NO3": 2}, "dimensions_of_bonding": 2, "is_polar": false, "nearest_neighbours_Å": {"C–H": 1.08, "O–N": 1.24, "C–N": 1.32, "C–C": 1.37, "C–S": 1.78, "Ag–N": 2.27, "Ag–O": 2.31}, "neighbours": {"Ag1": "2 N at 2.27 and 2.43 Å, 1 S at 2.54 Å, 2 O at 2.65 and 2.74 Å and 1 Ag at 2.98 Å [1 more S at 3.21 Å]", "Ag2": "6 O at 2.31 to 2.91 Å and 1 S at 2.45 Å [1 more O at 3.17 Å]", "C1, C4, C6, C7, C8, C11, C14 and C15": "1 H at 1.08 to 1.09 Å and 2 C at 1.37 to 1.41 Å (C–C–C 118 to 122°)", "C2 and C3": "1 H at 1.08 Å, 1 N at 1.32 to 1.34 Å and 1 C at 1.39 to 1.40 Å (N–C–C 123 to 125°)", "C5": "1 N at 1.34 Å, 1 C at 1.39 Å (N–C–C 124°) and 1 S at 1.78 Å", "C9": "1 N at 1.37 Å and 2 C at 1.42 and 1.43 Å", "C10 and C12": "3 C at 1.38 to 1.49 Å", "C13": "2 H at 1.09 Å (111° apart), 1 C at 1.49 Å and 1 S at 1.85 Å (C–C–S 112°)", "O1, O3, O4 and O6": "1 N at 1.24 to 1.25 Å and 1 Ag at 2.62 to 2.82 Å (N–O–Ag 84 to 107°)", "O2": "1 N at 1.29 Å and 3 Ag (1 at 2.31, 1 at 2.74 and 1 at 2.91 Å)", "O5": "1 N at 1.26 Å and 1 Ag at 2.49 Å (N–O–Ag 95°)", "N1 and N4": "3 O at 1.24 to 1.29 Å", "N2 and N3": "2 C at 1.32 to 1.37 Å (118° apart) and 1 Ag at 2.27 to 2.43 Å", "H1, H2, H3, H4, H5, H6, H7, H8, H9, H10, H11 and H12": "1 C at 1.08 to 1.09 Å", "S": "2 C at 1.78 and 1.85 Å (98° apart) and 2 Ag at 2.45 and 2.54 Å"}, "lowest_mixture_of_other_formulas": [{"formula": "NH4HCO3", "space_group": "Pccn", "share_of_atoms": 0.375, "formation_energy_eV_per_atom": -0.965, "structure_is_from": "the Materials Project"}, {"formula": "C", "share_of_atoms": 0.319}, {"formula": "NH4CH2O2N", "space_group": "Ibam", "share_of_atoms": 0.206, "formation_energy_eV_per_atom": -0.731, "structure_is_from": "the Materials Project"}, {"formula": "Ag2S", "space_group": "P2_1/c", "share_of_atoms": 0.075, "formation_energy_eV_per_atom": -0.107, "structure_is_from": "the Materials Project"}, {"formula": "N2", "space_group": "P4_2/mnm", "share_of_atoms": 0.025, "formation_energy_eV_per_atom": -0.047, "structure_is_from": "the Materials Project"}], "energy_above_that_mixture_meV_per_atom": 445}, "structure": {"cell": {"a": 8.306, "b": 10.251, "c": 10.744, "alpha": 105.5, "beta": 102.71, "gamma": 97.89}, "sites": [["Ag", "2i", 0.0843, 0.4188, 0.0813], ["Ag", "2i", 0.223, 0.9606, 0.0517], ["C", "2i", 0.1412, 0.1532, 0.6967], ["C", "2i", 0.1444, 0.2188, 0.8302], ["C", "2i", 0.1639, 0.6205, 0.3844], ["C", "2i", 0.2088, 0.2305, 0.6274], ["C", "2i", 0.2209, 0.7339, 0.2367], ["C", "2i", 0.2249, 0.7413, 0.4917], ["C", "2i", 0.2898, 0.8583, 0.3379], ["C", "2i", 0.2916, 0.8612, 0.4682], ["C", "2i", 0.2808, 0.4304, 0.8293], ["C", "2i", 0.2841, 0.3716, 0.6935], ["C", "2i", 0.3659, 0.4526, 0.6288], ["C", "2i", 0.3656, 0.5706, 0.8977], ["C", "2i", 0.3794, 0.6379, 0.0416], ["C", "2i", 0.4482, 0.6444, 0.8315], ["C", "2i", 0.448, 0.5868, 0.6974], ["O", "2i", 0.1079, 0.3128, 0.2821], ["O", "2i", 0.1256, 0.1638, 0.1022], ["O", "2i", 0.1477, 0.1087, 0.2865], ["O", "2i", 0.2407, 0.87, 0.8035], ["O", "2i", 0.3977, 0.0685, 0.9302], ["O", "2i", 0.483, 0.9401, 0.7713], ["N", "2i", 0.1266, 0.1954, 0.2265], ["N", "2i", 0.1624, 0.6159, 0.2583], ["N", "2i", 0.2072, 0.3517, 0.8947], ["N", "2i", 0.3734, 0.9592, 0.834], ["H", "2i", 0.0841, 0.044, 0.6526], ["H", "2i", 0.0914, 0.1582, 0.8859], ["H", "2i", 0.1142, 0.5236, 0.3981], ["H", "2i", 0.2065, 0.1865, 0.5229], ["H", "2i", 0.2206, 0.7416, 0.5918], ["H", "2i", 0.3384, 0.9494, 0.3142], ["H", "2i", 0.3441, 0.956, 0.5507], ["H", "2i", 0.3619, 0.4054, 0.5246], ["H", "2i", 0.3752, 0.5636, 0.0975], ["H", "2i", 0.492, 0.72, 0.0875], ["H", "2i", 0.5122, 0.6504, 0.6498], ["H", "2i", 0.5167, 0.7492, 0.8854], ["S", "2i", 0.2024, 0.7246, 0.0658]], "relaxed_in": "r²SCAN+rVV10", "before_relaxation": {"source": "a measured one from the Crystallography Open Database", "space_group": "P-1", "cell": {"a": 8.621, "b": 10.408, "c": 10.829, "alpha": 107.24, "beta": 100.11, "gamma": 97.08}, "sites": [["Ag", "2i", 0.0815, 0.4145, 0.0792], ["Ag", "2i", 0.2279, 0.9563, 0.0502], ["C", "2i", 0.1417, 0.1504, 0.693], ["C", "2i", 0.1462, 0.2175, 0.8267], ["C", "2i", 0.1538, 0.6152, 0.3807], ["C", "2i", 0.2076, 0.2241, 0.6238], ["C", "2i", 0.2128, 0.7257, 0.2362], ["C", "2i", 0.2142, 0.7319, 0.4868], ["C", "2i", 0.2785, 0.8472, 0.3381], ["C", "2i", 0.2781, 0.8473, 0.4654], ["C", "2i", 0.2788, 0.4228, 0.8245], ["C", "2i", 0.2813, 0.3633, 0.6888], ["C", "2i", 0.3589, 0.4418, 0.6227], ["C", "2i", 0.3592, 0.5616, 0.8925], ["C", "2i", 0.372, 0.6292, 0.0363], ["C", "2i", 0.4346, 0.6308, 0.8233], ["C", "2i", 0.4355, 0.5729, 0.6901], ["O", "2i", 0.0889, 0.3006, 0.2853], ["O", "2i", 0.1095, 0.1644, 0.1002], ["O", "2i", 0.1415, 0.1006, 0.2699], ["O", "2i", 0.2618, 0.8895, 0.8071], ["O", "2i", 0.4054, 0.075, 0.9406], ["O", "2i", 0.4837, 0.9618, 0.7676], ["N", "2i", 0.1145, 0.1902, 0.2208], ["N", "2i", 0.1524, 0.6101, 0.2548], ["N", "2i", 0.2076, 0.3485, 0.8925], ["N", "2i", 0.385, 0.9761, 0.8373], ["H", "2i", 0.0951, 0.0584, 0.6527], ["H", "2i", 0.1025, 0.1658, 0.8734], ["H", "2i", 0.1119, 0.5361, 0.3962], ["H", "2i", 0.2043, 0.1832, 0.5343], ["H", "2i", 0.2117, 0.7322, 0.5724], ["H", "2i", 0.3211, 0.9253, 0.3214], ["H", "2i", 0.3217, 0.9266, 0.5369], ["H", "2i", 0.3576, 0.4036, 0.5331], ["H", "2i", 0.3759, 0.5612, 0.0811], ["H", "2i", 0.471, 0.696, 0.0731], ["H", "2i", 0.4884, 0.6238, 0.6472], ["H", "2i", 0.4876, 0.7207, 0.8674], ["S", "2i", 0.2007, 0.7154, 0.0666]]}}, "measured": ["Measured at an unlisted temperature: a = 8.621 Å, b = 10.408 Å, c = 10.829 Å, α = 107.24°, β = 100.11° and γ = 97.08° (Song et al., Dalton Transactions, 2003; COD 7013497). The relaxed volume is 6.3% smaller. In the measured cell, the relaxed fractional coordinates put every atom but H within 0.25 Å of its measured place, and every H within 0.35 Å. A measured place of H is often rough, above all where it was found with X-rays, which hardly see H and put it too near the atom that it is bonded to."], "notes_on_the_results": {"notes": ["DFT reaches this structure both by itself and after a learned potential has taken the relaxation's first steps. No distortion of lower symmetry was looked for, except any that an order of spins or orbitals brings, so the crystal may be unstable against one.", "Its volume ends 6% smaller than in the measured structure from which it began. The calculation leaves out thermal and zero-point expansion.", "Through its 2 O and 1 S, Ag1 shares edges with 1 Ag and 1 N, and a corner with 1 Ag (Ag–O–Ag 155°). Through its 6 O and 1 S, Ag2 shares edges with 2 Ag and 2 N, and corners with 1 Ag and 2 N. Through its 3 O, N1 shares edges with 2 Ag, and a corner with 1 Ag. Through its 3 O, N4 shares an edge with 1 Ag, and a corner with 1 Ag. That count leaves out C.", "The strongest bonds, judged by their lengths, form layers, and the shortest contact between those is O–H at 2.26 Å. Between atoms other than H it is C–O at 3.12 Å.", "No moments survive from a start with parallel spins.", "The band gap is indirect, from the zone-boundary point k = (0.5, −0.5, 0) to the zone-boundary point k = (0, 0.5, 0). The least direct gap lies at Γ. Here k is in the reciprocal axes of the conventional cell."]}, "run_times": {"relaxation_and_ground_state": ["The learned potential PET-MAD, first guess at the structure, which DFT may not use (80 atoms): 1.7 min on 4 vCPUs (AMD EPYC).", "r²SCAN+rVV10 single point, 2 runs (80 atoms, spin-polarised): 25 s (18 k-points) and 29 s (12 k-points) on 16 vCPUs (AMD EPYC).", "r²SCAN+rVV10 relaxation, 4 runs (80 atoms): from 18 s (12 k-points, 2 steps) to 86 s (12 k-points, 19 steps) on 16 vCPUs (AMD EPYC), summing to 2.8 min.", "r²SCAN+rVV10 single point with band energies, 2 runs (80 atoms, 12 k-points): 26 s (bands at 38 k-points) and 54 s (bands at 70 k-points) on 16 vCPUs (AMD EPYC).", "Together these used 88 vCPU-minutes."]}}